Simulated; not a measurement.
{"formula": "Al3AsSe3", "space_group": "Cm", "property": "dielectric response", "method": {"name": "r²SCAN perturbation theory for the field, and r²SCAN+rVV10 finite displacements for the vibrations, at 0 K", "program": "dft", "known_error": "In our tests against measurements, in r²SCAN, electronic permittivities of main-group and closed-shell compounds were typically 4% too high (65 crystals), and static ones under 20 were 4% off (85, mostly measured at room temperature)."}, "notes": ["The indices and the reflectance, at normal incidence, hold well below the gap and above the vibrations, and the polarisability is by Clausius and Mossotti's relation. A single permittivity is a mean over directions, and the single index and the reflectance follow from the mean electronic permittivity. The principal indices are listed lowest first, and the birefringence is their spread.", "Tensors have x along a and y in the plane of a and b, and a Born tensor is that of the atom at its site's listed position, with a row for each direction of the field. An element's sites are numbered in the structure's order.", "The listed frequencies are harmonic, at Γ and transverse, with each degenerate set given once. Stability away from Γ wasn't calculated.", "The static permittivity is for a cell that keeps its shape, so it leaves out any part from a piezoelectric strain.", "The remaining notes are on the crystal's structure and ground state.", "The gap in r²SCAN+rVV10 is typically 20 to 30% too narrow, by our tests."], "structure": {"cell": {"a": 12.987, "b": 3.879, "c": 6.803, "beta": 99.13}, "sites": [["Al", "2a", 0, 0, 0], ["Al", "2a", 0.2304, 0, 0.7678], ["Al", "2a", 0.4935, 0, 0.5046], ["As", "2a", 0.4221, 0, 0.8142], ["Se", "2a", 0.1805, 0, 0.0788], ["Se", "2a", 0.6808, 0, 0.5493], ["Se", "2a", 0.9248, 0, 0.3109]], "relaxed_in": "r²SCAN+rVV10", "starting_structure": "a calculated one, made by putting other elements into a structure from the Materials Project or the Crystallography Open Database and relaxing it with the learned potential PET-OMat"}, "values": {"static_permittivity": 8.65, "electronic_permittivity": 6.07, "ionic_permittivity": 2.58, "refractive_index": 2.46, "principal_refractive_indices": [2.448, 2.466, 2.475], "birefringence": 0.026, "reflectance_below_the_gap": 0.178, "electronic_polarisability_Å3_per_formula_unit": 25.4, "static_permittivity_tensor": [[8.09, 0, -0.14], [0, 9.81, 0], [-0.14, 0, 8.05]], "electronic_permittivity_tensor": [[6.07, 0, -0.03], [0, 6.12, 0], [-0.03, 0, 6.01]], "born_charges_e": [{"site": "Al1", "mean": 2.31, "tensor": [[2.15, 0, 0.44], [0, 2.37, 0], [-0.39, 0, 2.42]]}, {"site": "Al2", "mean": 2.41, "tensor": [[2.76, 0, -0.22], [0, 2.52, 0], [-0.11, 0, 1.95]]}, {"site": "Al3", "mean": 2.37, "tensor": [[2.17, 0, -0.48], [0, 2.48, 0], [0.3, 0, 2.46]]}, {"site": "As", "mean": -1.91, "tensor": [[-1.82, 0, -0.02], [0, -2.07, 0], [0.05, 0, -1.82]]}, {"site": "Se1", "mean": -1.63, "tensor": [[-2.45, 0, 0.29], [0, -0.92, 0], [0.37, 0, -1.51]]}, {"site": "Se2", "mean": -1.73, "tensor": [[-1.96, 0, -0.36], [0, -2.16, 0], [-0.53, 0, -1.08]]}, {"site": "Se3", "mean": -1.83, "tensor": [[-0.85, 0, 0.35], [0, -2.21, 0], [0.3, 0, -2.42]]}], "infrared_active_frequencies_cm-1": [53, 73, 85, 100, 111, 126, 168, 200, 212, 276, 309, 316, 341, 342, 360, 379, 413, 436], "permittivity_that_each_adds": [0.34, 0.05, 0.02, 0.02, 0.0, 0.04, 0.04, 0.01, 0.03, 0.32, 0.16, 0.43, 0.37, 0.36, 0.05, 0.06, 0.2, 0.08], "other_optical_frequencies_cm-1": [], "highest_polar_longitudinal_frequency_cm-1": 449}, "ground_state": {"method": "r²SCAN+rVV10", "program": "dft", "energy_above_hull_meV_per_atom": 13, "magnetic_order": "none"}, "notes_on_the_results": {"notes": ["Of the 2.58 that the ions add to the mean permittivity, 0.43 comes from the vibration at 316 cm⁻¹ (kinetic energy 79% Al and 16% Se), 0.37 from that at 341 cm⁻¹ (73% Al and 25% As) and 0.36 from that at 342 cm⁻¹ (78% Al and 16% As). The lowest vibration that adds 0.1 or more is at 53 cm⁻¹ (82% Se and 11% As), and adds 0.34. The polar vibrations' mean frequency, weighted by what each adds and taken over inverse squares, is 128 cm⁻¹.", "The lowest optical vibration's kinetic energy is 82% Se and 11% As, and the highest one's 86% Al and 12% Se."]}, "run_times": {"this_property": ["r²SCAN+rVV10 finite-difference Γ-point phonons with their ground state (7 atoms, 96 k-points): 69 s on 16 vCPUs (AMD EPYC).", "r²SCAN DFPT permittivity and Born charges with their ground state (7 atoms, 96 k-points, 432-point k-mesh for the density and further k-points of its own for the field's response): 39 s on 16 vCPUs (AMD EPYC).", "Together these used 29 vCPU-minutes."]}}